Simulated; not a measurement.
{"property": "migration barrier, by several methods", "host": "Al2O3", "host_structure": "corundum", "defect": "interstitial Na", "charge": 1, "unpaired_electrons": 0, "definition": "The highest point of the lowest path that was found on which the guest can travel without end in at least one direction, counted from the defect's lowest form (a form is a relaxed local minimum), at a fixed charge and spin. As for diffusion in equilibrium, the path needn't pass through that form, though a guest that starts there has to get out of it first. The guest may take a host atom's site while that atom stays beside it (within 3.3 Å for the lowest form, unless the path has a lower one, and about 4.7 Å on the way, or 0.3 Å more in the larger cell). It leaves out the energy to form the defect, and any trapping at others. That path is r²SCAN's, for travel within the (0 0 1) plane. Only this charge was tried. It needn't be the stable one at a given Fermi level.", "in_every_method": "The structures are r²SCAN's, in fixed supercells on the host's r²SCAN lattice, and the other methods' values are at those. A method shares the doubts of those that it builds on. There is no zero-point, thermal or spin–orbit term, and the two functionals have no added dispersion term. The values are for supercells with no spin polarisation, and a state with opposite moments on two parts of the defect can be lower. A charged cell has a uniform background, and no correction, which would nearly cancel in a barrier.", "check_against_measurements": "The only measured barriers of interstitials in oxides were of H, Li and He in TiO₂, SnO₂ and In₂O₃. The methods agreed far better with each other than with those. The search can miss a lower form or path, which no later method would mend, and a measured barrier can include trapping or be along a harder direction.", "methods": [{"method": "r²SCAN", "program": "dft", "how": "Plane-wave PAW DFT, on the host's r²SCAN lattice, with the supercell fixed and all atoms free. Forms were relaxed from many starts and joined by climbing-image elastic bands, in r²SCAN at 420 eV, in 80 sites with one mean-value k-point. The search then went on from its low forms and hops in 270 sites with the Γ point. In all it took 78 relaxations and 63 bands in r²SCAN. r²SCAN's barrier is from single points on the deciding structures, at 520 eV with one mean-value k-point. Those runs were made earlier, and aren't among the times below.", "known_error": "It missed 5 measured barriers in oxides by 0.42 eV on average (at worst 1.16 too low).", "barrier_eV": 2.71}, {"method": "HSE06", "program": "dft", "how": "r²SCAN's value, plus the change from r²SCAN to HSE06 in self-consistent single points, in 80 sites at 520 eV with one mean-value k-point.", "known_error": "It missed 5 measured barriers in oxides by 0.44 eV on average (at worst 1.17 too low).", "barrier_eV": 2.59}, {"method": "RPA+ on r²SCAN's orbitals", "program": "dft", "how": "r²SCAN's value, plus the change from r²SCAN to exact exchange with random-phase correlation and a local short-range correction, evaluated once on r²SCAN's orbitals. That is for the whole cell of 80 sites at 500 eV, without the cores' correlation, at the one k-point (½, ½, 0).", "known_error": "It missed 5 measured barriers in oxides by 0.47 eV on average (at worst 1.16 too low). Another k-point moved its change by up to 0.24 eV in a test with a small gap, and by 0.03 or less in four others.", "barrier_eV": 2.8, "each_run_with_its_scf": ["5.1 minutes on 32 vCPUs, with 14 GiB", "4.9 minutes on 32 vCPUs, with 14 GiB"]}, {"method": "RPA+ on HSE06's orbitals", "program": "dft", "how": "HSE06's value, plus the change from HSE06 to exact exchange with random-phase correlation and a local short-range correction, evaluated once on HSE06's orbitals. That is for the whole cell of 80 sites at 500 eV, without the cores' correlation, at the one k-point (½, ½, 0).", "known_error": "It missed 5 measured barriers in oxides by 0.47 eV on average (at worst 1.16 too low). Other k-points moved its change by up to 0.05 eV in five hops in Si and Ge.", "barrier_eV": 2.79, "each_run_with_its_scf": ["6.9 minutes on 32 vCPUs, with 20 GiB", "7.1 minutes on 32 vCPUs, with 20 GiB"]}, {"method": "CCSD(T) embedded in RPA+", "program": "dft", "how": "The value in RPA+ on HSE06's orbitals, plus the change when coupled cluster with singles, doubles and perturbative triples replaces it for a region around the defect, in the same cell and at the same k-point. It keeps about 8 to 11 virtual natural orbitals for each occupied one, with an MP2 correction for more. The rest of the crystal stays in RPA+.", "known_error": "It missed 5 measured barriers in oxides by 0.46 eV on average (at worst 1.13 too low). A larger region or more virtual orbitals moved it by up to 0.03 eV in five simple closed-shell hops.", "why_null": "It wasn't run, since a region of whole shells, with all the nearest neighbours of the atoms that change, would have over about 48 occupied orbitals, the limit that was set for these machines' memory.", "barrier_eV": null}], "structures": {"about": "r²SCAN's places in the smaller cell, in Å, of the atoms near the change, at the minimum and then at the saddle, where like atoms are paired by nearness. The saddle needn't lie beside the minimum, so the arrows needn't show a single hop, and an atom's periodic image may be nearer to the guest than the place that is shown.", "unit_cell_ang": [[4.759, 0.0, 0.0], [-2.379, 4.121, 0.0], [0.0, 0.0, 12.995]], "supercell_ang": [[4.759, 8.242, 0.0], [-4.759, 8.242, 0.0], [0.0, -5.495, 8.663]], "atoms": ["Na 0.00 0.00 0.00 → -1.05 0.61 0.11", "Al -2.42 1.38 -0.26 → -2.45 1.38 -1.91", "O -4.05 1.48 -1.08 → -4.06 1.45 -1.14", "O -1.66 -0.08 -1.16 → -1.70 -0.20 -1.40", "O -1.45 2.73 -1.07 → -1.48 2.70 -1.11", "O -0.90 1.40 1.16 → -0.62 1.67 1.58", "O -3.11 2.85 -3.24 → -3.08 2.71 -3.16", "O -3.10 2.64 1.07 → -3.11 2.71 1.21", "O -3.09 0.11 1.07 → -3.01 0.05 1.14", "O -3.31 0.01 -3.25 → -3.25 0.10 -3.23", "O 0.90 -1.40 -1.16 → 0.90 -1.39 -1.12", "O 1.66 0.08 1.16 → 1.66 0.13 1.12", "O 0.76 1.48 -1.16 → 0.67 1.43 -1.07", "O -0.76 -1.48 1.16 → -0.72 -1.39 1.05", "O -0.71 1.28 -3.32 → -0.86 1.31 -3.20", "Al 0.00 0.00 -2.21 → 0.05 -0.08 -2.08", "Al 0.00 0.00 2.21 → 0.11 0.06 2.15", "Al -2.39 1.38 -4.11 → -2.37 1.37 -4.36", "Al -2.41 -1.41 0.26 → -2.45 -1.40 0.23", "Al -0.01 2.79 0.26 → 0.01 2.84 0.36", "Al -2.37 1.39 2.41 → -2.34 1.44 2.32", "Al -4.76 2.75 0.24 → -4.61 2.70 0.26", "Al -4.77 0.00 -1.92 → -4.84 -0.03 -1.91", "Al -2.38 4.11 -1.92 → -2.37 4.16 -1.89", "Al -4.76 2.75 -2.41 → -4.84 2.75 -2.40", "Al 2.42 -1.38 0.26 → 2.38 -1.35 0.27", "Al 0.01 -2.79 -0.26 → 0.00 -2.75 -0.25", "Al 2.41 1.41 -0.26 → 2.38 1.39 -0.24", "Al 0.02 2.75 -2.41 → 0.02 2.76 -2.36", "Al -2.39 -1.36 -2.41 → -2.36 -1.46 -2.50", "O -4.02 3.99 -1.08 → -4.02 3.99 -1.09", "O -3.84 -1.37 -1.07 → -3.86 -1.38 -1.11", "O 1.45 -2.73 1.07 → 1.45 -2.71 1.09", "O 3.09 -0.11 -1.07 → 3.06 -0.11 -1.08", "O 1.64 2.62 1.07 → 1.72 2.65 1.05", "O -1.64 -2.62 -1.07 → -1.66 -2.65 -1.08", "O -1.47 0.02 3.32 → -1.39 0.04 3.32"]}, "run_times": ["r²SCAN single point, in the DFT code, 2 runs (81 atoms): 6 to 8 s each on 16 vCPUs (AMD EPYC).", "HSE06 single point, in the DFT code, 2 runs (81 atoms): 20 to 21 s each on 16 vCPUs (AMD EPYC).", "RPA+ single point on r²SCAN's orbitals, in the DFT code, 2 runs (81 atoms): 297 to 308 s each on 32 vCPUs (AMD EPYC).", "RPA+ single point on HSE06's orbitals, in the DFT code, 2 runs (81 atoms): 416 to 427 s each on 32 vCPUs (AMD EPYC)."]}